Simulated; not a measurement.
{"formula": "LaAsO4", "space_group": "I4_1/a", "property": "point defect", "of": {"defect": "N on O's site"}, "method": {"name": "r²SCAN supercell at one k-point, searched from several starting structures in PBEsol, corrected for its size, and set against HSE06's band edges", "program": "VASP 6.6.1, with our DFT code for the band edges and the permittivity, and pydefect 0.10.1 for the correction", "known_error": "Twenty-four acceptors' levels were 0.26 eV from measured ones on average, and mostly too deep; formation energies were 0.5 eV off for Schottky and Frenkel pairs, nearly all in halides, and a like calculation of neutral oxygen vacancies was 0.8 eV off."}, "notes": ["Charges from +3 to −1 were calculated, in a supercell of 60 atoms whose images lie 10.1 Å apart. There, at one mean-value k-point, away from Γ, VASP relaxed 18 defect structures with PBEsol, and then, with r²SCAN, the best at each charge that the defect held. A relaxation stops, often at its first step in the second functional, once it is predicted to gain under 4 meV more in the first or 8 meV in the second, and that gain is counted. One that runs out of steps may have up to 50 meV left. The size correction (after Kumagai and Oba) uses a static permittivity of 12.6 to 15.5 by axis.", "No charge more positive than +3 was calculated, though it may reach one, so a level may be missing, and the formation energy too high. Only the nearest neighbours are listed, so longer bonds may be left out. HSE06 often makes so wide a gap too narrow, by a few tenths of an eV or, in the widest, by over 2 eV, so levels may lie further from one edge or both than is given, and one just inside the true gap may be missed. The edges' error also passes into the formation energies of charged states, and of those with a shallow or localised carrier.", "The remaining notes are on the crystal's structure and ground state.", "A real form can lie above another if it is made at high pressure or temperature. DFT can also misrank two forms, as r²SCAN puts rutile above anatase, and hcp Co above bcc.", "The gap in r²SCAN is typically 20 to 30% too narrow, by our tests."], "caution": "Some of these results are doubtful; see the notes after them.", "values": {"host_band_gap_eV": 6.28, "stable_charges": null, "transition_levels": [{"charges": "+3/+2", "above_valence_band_eV": 1.26, "below_conduction_band_eV": 5.02}, {"charges": "+2/+1", "above_valence_band_eV": null, "below_conduction_band_eV": null}, {"charges": "+1/0", "above_valence_band_eV": null, "below_conduction_band_eV": null}, {"charges": "0/-1", "above_valence_band_eV": 2.77, "below_conduction_band_eV": 3.51}], "formation_energy_with_fermi_level_at_valence_band_top_eV": {"+3": -1.86, "+2": -0.6, "+1": null, "0": 3.44, "-1": 6.21}, "formation_energy_with_fermi_level_in_mid_gap_eV": 3.07, "growth_for_these_energies": {"favours_the_defect": "most", "chemical_potentials_from_elements_at_0_K_eV": {"N": -1.03, "O": -2.29}, "in_equilibrium_with": ["N₂ gas at 1000 K and 1 bar", "solid LaAsO₃ from the Materials Project"]}, "unpaired_electrons": {"+3": 0, "+2": 1, "+1": 0, "0": 1, "-1": 0}, "capture_of_a_carrier": {"charge_before": 0, "captures": "electron", "zero_phonon_line_eV": 3.5, "relaxation_energy_eV": 1.29, "mean_phonon_energy_meV": 54, "huang_rhys_factor": 23.7, "classical_barrier_to_nonradiative_capture_eV": 0.96, "emission_peak_if_radiative_eV": 2.22, "emission_width_at_300_K_eV": 0.7}}, "structure": {"origin_choice": 2, "cell": {"a": 5.189, "c": 11.881}, "sites": [["La", "4a", 0, 0.25, 0.125], ["As", "4b", 0, 0.25, 0.625], ["O", "16f", 0.129, 0.0061, 0.7014]], "relaxed_in": "r²SCAN", "starting_structure": "a calculated one from the Materials Project"}, "ground_state": {"method": "r²SCAN", "program": "our DFT code", "energy_above_hull_meV_per_atom": 8, "magnetic_order": "none"}, "notes_on_the_results": {"notes": ["Aligned by the mean electrostatic potential, HSE06's valence-band top lies 0.80 eV below r²SCAN's, and its conduction-band bottom 0.52 eV above r²SCAN's, whose gap is 4.96 eV with the supercell's settings. Unless it is said below, a deep level stays put while those edges move, so its depth changes by that edge's shift.", "At a charge of −1, it has 1 As at 1.71 Å and 2 La at 2.41 Å, where O had 1 As at 1.70 Å and 2 La at 2.51 to 2.54 Å. At a charge of 0, with one unpaired electron and 78% of the atoms' spin on one N, it has 1 As at 1.78 Å and 2 La at 2.57 Å, where O had 1 As at 1.70 Å and 2 La at 2.51 to 2.54 Å. At a charge of +2, with one unpaired electron and 90% of the atoms' spin on one N and one O, it has 1 O at 1.35 Å, 1 As at 1.86 Å and 1 La at 2.56 Å, where O had 1 As at 1.70 Å and 2 La at 2.51 to 2.54 Å (of which 1 La is now 3.14 Å away), and lies 0.6 Å off the site, and one As atom has moved 0.9 Å away from the defect's site. At a charge of +3, it has 1 O at 1.24 Å, where O had 1 As at 1.70 Å and 2 La at 2.51 to 2.54 Å (of which 2 La are now 2.76 to 3.31 Å away and 1 As is now 2.03 Å away), and lies 0.8 Å off the site, and one O atom has moved 1.0 Å towards the defect's site.", "At a charge of +1 it or the atoms near it can rearrange, but the best such structure that was found misses being stable by 0.24 eV where it comes nearest: it has 1 O at 1.47 Å, 1 As at 1.86 Å and 2 La at 2.59 Å, where O had 1 As at 1.70 Å and 2 La at 2.51 to 2.54 Å, and lies 0.4 Å off the site, and one O atom has moved 1.2 Å towards the defect's site.", "At a charge of 0 the defect can capture an electron from the conduction-band bottom, which frees 3.50 eV. The atoms then move, by 3.0 amu^½ Å in mass-weighted distance, and give 1.29 eV to phonons, so the emission peaks at 2.22 eV. Of that relaxation, 0.42 eV is the correction for the cell's size, mostly for the ions' polarisation beyond it. The motion and its forces are only those within the cell. By the forces that set off that motion, the phonons' mean energy is 54 meV, and so the Huang–Rhys factor is 24. That makes the band 0.62 eV wide at half its height in the cold, and 0.70 eV at 300 K. The two states' parabolas cross 0.96 eV up, which is the classical barrier to capture without light. Any error in HSE06's gap passes into these energies. Stiff modes rule the phonons' mean energy, so the Huang–Rhys factor is a lower bound. The electron is taken from its band's edge, though by this method it first traps itself in this crystal, by 1.19 eV, which would lower the zero-phonon line by as much. In our tests in GaN, this method's emission peaks were 0.15 to 0.9 eV too low.", "Much of the conduction-band bottom lies on La, whose 4f levels r²SCAN misplaces, so the defect's levels are less sure than usual.", "The closed shell at a charge of +1 came out unstable beside a stable open one, from whose structure it wasn't started. So a lower form or spin of it may have been missed, and its energy and levels aren't settled.", "These numbers aren't settled, and are only for information. The charges that came out stable are +3, +2, 0 and −1. With the Fermi level at the valence-band top, the formation energy came out at 1.66 eV at a charge of +1. Counted from the valence-band top, the runs put the level (+2/0) at 2.02 eV.", "N₂ and O₂ are taken as no richer than at 1000 K and 1 bar, and all else is at 0 K. With the Fermi level less than 0.62 eV above the valence-band top, or less than 0.07 eV below the conduction-band bottom, its energy is below zero, so it would form until it had pushed the Fermi level back.", "The remaining notes are on the crystal's structure and ground state.", "The crystal lies 8 meV per atom above another structure of this formula, one from the Materials Project in space group P2_1/c."]}, "run_times": {"this_property": ["Our DFT code, r²SCAN single point (12 atoms, 75 k-points): 8 s on 4 vCPUs (Intel Xeon).", "Our DFT code, HSE06 single point with band energies (12 atoms, 32 k-points, bands at 4 k-points): 36 s on 16 vCPUs (Intel Xeon).", "Our DFT code, r²SCAN single point with band energies (12 atoms, 128 k-points, bands at 4 k-points): 7 s on 4 vCPUs (Intel Xeon).", "Our DFT code, r²SCAN DFPT Γ-point phonons, permittivity and Born charges with their ground state (12 atoms, 75 k-points, further k-points of its own for the field's response): 13 s on 16 vCPUs (AMD EPYC).", "pydefect, finite-size charge corrections, 22 runs: 2 to 3 s each on 4 vCPUs (AMD EPYC), summing to 51 s.", "Its runs, timed or not, include those on the perfect crystal, and any on an element, but not those behind its hull of competing phases."]}}